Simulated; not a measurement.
{"formula": "ZnBeS2", "space_group": "Pmn2_1", "property": "dielectric response", "method": {"name": "r²SCAN perturbation theory, at 0 K", "program": "dft", "known_error": "In our tests against measurements, in r²SCAN, electronic permittivities of main-group and closed-shell compounds were typically 4% too high (65 crystals), and static ones under 20 were 4% off (85, mostly measured at room temperature)."}, "notes": ["The indices and the reflectance, at normal incidence, hold well below the gap and above the vibrations, and the polarisability is by Clausius and Mossotti's relation. A single permittivity is a mean over directions, and the single index and the reflectance follow from the mean electronic permittivity. The principal indices are listed lowest first, and the birefringence is their spread.", "Tensors have x along a and y in the plane of a and b, and a Born tensor is that of the atom at its site's listed position, with a row for each direction of the field. An element's sites are numbered in the structure's order.", "The listed frequencies are harmonic, at Γ and transverse, with each degenerate set given once. Stability away from Γ wasn't calculated.", "The static permittivity is for a cell that keeps its shape, so it leaves out any part from a piezoelectric strain.", "The remaining notes are on the crystal's structure and ground state.", "The gap in r²SCAN is typically 20 to 30% too narrow, by our tests."], "caution": "Some of these results are doubtful; see the notes after them.", "values": {"static_permittivity": 7.98, "electronic_permittivity": 5.22, "ionic_permittivity": 2.76, "refractive_index": 2.28, "principal_refractive_indices": [2.269, 2.279, 2.304], "birefringence": 0.035, "reflectance_below_the_gap": 0.153, "electronic_polarisability_Å3_per_formula_unit": 9.4, "static_permittivity_tensor": [[8.06, 0, 0], [0, 8.02, 0], [0, 0, 7.84]], "electronic_permittivity_tensor": [[5.15, 0, 0], [0, 5.31, 0], [0, 0, 5.19]], "born_charges_e": [{"site": "Zn", "mean": 1.91, "tensor": [[1.87, 0, 0], [0, 1.95, 0.06], [0, -0.1, 1.92]]}, {"site": "Be", "mean": 1.77, "tensor": [[1.79, 0, 0], [0, 1.77, -0.01], [0, 0.14, 1.75]]}, {"site": "S1", "mean": -1.83, "tensor": [[-1.89, 0, 0], [0, -1.74, 0.09], [0, 0.1, -1.85]]}, {"site": "S2", "mean": -1.85, "tensor": [[-1.77, 0, 0], [0, -1.98, -0.13], [0, -0.11, -1.81]]}], "infrared_active_frequencies_cm-1": [117, 126, 148, 192, 224, 279, 302, 314, 318, 339, 341, 353, 476, 503, 544, 558, 584], "permittivity_that_each_adds": [0.01, 0.14, 0.05, 0.2, 0.28, 0.04, 0.3, 0.0, 0.15, 0.24, 0.01, 0.01, 0.53, 0.21, 0.39, 0.18, 0.01], "other_optical_frequencies_cm-1": [89, 205, 318, 433], "highest_polar_longitudinal_frequency_cm-1": 610}, "structure": {"cell": {"a": 3.614, "b": 7.277, "c": 5.126}, "sites": [["Zn", "2a", 0, 0.1368, 0], ["Be", "2a", 0, 0.6152, 0.0033], ["S", "2a", 0, 0.393, 0.2715], ["S", "2a", 0, 0.859, 0.2216]], "relaxed_in": "r²SCAN", "starting_structure": "a calculated one from the Alexandria database"}, "ground_state": {"method": "r²SCAN", "program": "dft", "energy_above_hull_meV_per_atom": 25, "magnetic_order": "none"}, "notes_on_the_results": {"notes": ["The k-mesh may be coarse for the vibrations. It wasn't refined further, since a small error in their forces would change the static permittivity by under 4%.", "Of the 2.76 that the ions add to the mean permittivity, 0.53 comes from the vibration at 476 cm⁻¹ (kinetic energy 80% Be and 20% S), 0.39 from that at 544 cm⁻¹ (86% Be and 14% S) and 0.30 from that at 302 cm⁻¹ (75% S and 25% Zn). The lowest vibration that adds 0.1 or more is at 126 cm⁻¹ (58% S, 28% Zn and 14% Be), and adds 0.14. The polar vibrations' mean frequency, weighted by what each adds and taken over inverse squares, is 281 cm⁻¹.", "The lowest optical vibration's kinetic energy is 78% Zn and 22% S, and the highest one's 94% Be."]}, "run_times": {"this_property": ["r²SCAN DFPT Γ-point phonons, permittivity and Born charges with their ground state (8 atoms, 80 k-points, further k-points of its own for the field's response): 34 s on 16 vCPUs (Intel Xeon)."]}}